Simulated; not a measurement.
{"material": "amorphous Be₀.₉P₀.₁O₁.₁₅ on 4H-SiC", "family": "amorphous insulators on GaN and silicon carbide", "design": {"channel": "4H-SiC", "host": "Be", "guest": "P", "share": 0.1, "nitrogen": 0}, "what": "one cell of amorphous Be₀.₉P₀.₁O₁.₁₅", "formula": "Be59O74P6", "method": "Quenched from the melt with the learned potential PET-MAD, which also gave the vibrations, and relaxed with its cell in r²SCAN (our DFT code). The gap with vibrations is from one snapshot, so its difference from the gap at rest is noisy. A gap is at Γ. It passes over one filled level for every 20 anions, and up to as many empty ones that are spread over fewer than ten atoms. The optical permittivity is from r²SCAN in VASP.", "check_against_measurements": {"summary": "Barriers for holes were compared with 18 photoemission values from three groups, mostly of simple oxides on GaN. A change of insulator within one group's values was 0.63 eV off, against 1.03 eV for predicting no change, but among the metal oxides alone it was hardly better than predicting no change. Barriers for electrons failed the same check (1.6 eV off, no better than no change), and oxynitrides, the interface's own dipole and the other properties are unchecked.", "properties": {"barrier for holes": {"bar": "missed, with an error in a change of 0.63 eV, where 0.5 was allowed and predicting no change gives 1.03", "least_change_taken_as_resolved": "0.65 eV"}}, "failed": {"barrier for electrons": "an error in a change of 1.63 eV, against a bar of 0.50 and 1.60 for predicting no change"}}, "known_limit": "Against 12 measured cases on GaN and SiC, ten of this method's conduction edges were within about 0.8 eV, as often high as low. MgO's was about 3 eV too low, and that of an oxide of Al and Ti 1.5 eV too high. So a change in the barrier for electrons between insulators was no better than predicting none.", "caveats": ["By our own rule, a cell is partly crystallised if its cations' strongest Bragg peak is over half a perfect crystal's. Glassy ones have 0.15 to 0.4 of it, and some lie between.", "The hybrid's gaps of these glasses can miss those of real films by about 2 eV either way. Silica's is 9.9 eV against a measured 8.9 (Afanas'ev and Stesmans, 2000), and MgO's barriers on GaN are 2.3 eV for holes and 0.1 for electrons, against a measured 1.2 and 2.8 (Supardan and colleagues, 2019)."], "quench_ps": 14.7, "partly_crystallised": false, "density_g_cm3": 2.432, "optical_permittivity_zz": 2.589, "gap_ev": {"r2scan": 5.707, "hse06": 6.894, "dielectric_dependent_pbe0": 9.019, "dielectric_dependent_pbe0_with_vibrations": 8.841}, "cations": {"Be": {"anions_around": 3.542, "median_bond_angstrom": 1.603}, "P": {"anions_around": 4.0, "median_bond_angstrom": 1.536}}, "largest_force_left_ev_angstrom": 0.03, "structure_from_learned_potential": {"lattice_angstrom": [[10.917, 0.0, 0.0], [0.0, 10.917, 0.0], [0.0, 0.0, 10.917]], "sites_fractional": [["O", 0.5081, 0.6727, 0.5389], ["O", 0.7143, 0.521, 0.4609], ["O", 0.8883, 0.8117, 0.7408], ["Be", 0.3295, 0.9516, 0.4183], ["O", 0.3024, 0.1683, 0.128], ["Be", 0.6709, 0.8302, 0.9042], ["Be", 0.9506, 0.7846, 0.4194], ["O", 0.2007, 0.0039, 0.9736], ["O", 0.1172, 0.2481, 0.5112], ["Be", 0.2166, 0.9048, 0.8725], ["O", 0.1129, 0.1738, 0.7403], ["O", 0.4345, 0.6453, 0.7988], ["O", 0.2798, 0.0241, 0.5382], ["Be", 0.7746, 0.565, 0.3373], ["O", 0.8406, 0.2834, 0.9608], ["O", 0.4615, 0.3545, 0.0242], ["Be", 0.1405, 0.4785, 0.8052], ["Be", 0.3563, 0.3649, 0.7103], ["Be", 0.9113, 0.4175, 0.7137], ["Be", 0.9668, 0.862, 0.6394], ["O", 0.061, 0.0528, 0.3854], ["O", 0.0768, 0.0516, 0.1605], ["Be", 0.2707, 0.9269, 0.6432], ["Be", 0.3826, 0.121, 0.5991], ["O", 0.8585, 0.8984, 0.4491], ["O", 0.1769, 0.9405, 0.7451], ["O", 0.4101, 0.959, 0.0345], ["O", 0.8884, 0.1839, 0.2484], ["Be", 0.7753, 0.7362, 0.7164], ["Be", 0.5718, 0.6252, 0.784], ["Be", 0.1041, 0.2779, 0.8358], ["Be", 0.4771, 0.8113, 0.5474], ["Be", 0.1115, 0.4136, 0.2078], ["O", 0.1962, 0.4035, 0.0965], ["Be", 0.8159, 0.0727, 0.1986], ["Be", 0.9145, 0.8165, 0.8783], ["O", 0.3694, 0.4699, 0.6131], ["O", 0.9427, 0.543, 0.6042], ["O", 0.4949, 0.0678, 0.6614], ["Be", 0.2033, 0.549, 0.3616], ["O", 0.8531, 0.9295, 0.1832], ["O", 0.597, 0.5334, 0.6779], ["Be", 0.3381, 0.0841, 0.0189], ["O", 0.4989, 0.161, 0.2825], ["O", 0.6919, 0.6892, 0.8263], ["Be", 0.6363, 0.6139, 0.5542], ["Be", 0.6565, 0.3823, 0.477], ["Be", 0.5587, 0.2641, 0.352], ["O", 0.6155, 0.9303, 0.8065], ["O", 0.5744, 0.8016, 0.0129], ["P", 0.0828, 0.069, 0.0213], ["O", 0.2658, 0.7708, 0.8735], ["O", 0.2796, 0.1706, 0.3691], ["O", 0.2152, 0.3641, 0.7635], ["Be", 0.773, 0.9159, 0.3224], ["Be", 0.6702, 0.4124, 0.7043], ["O", 0.0311, 0.8189, 0.3066], ["O", 0.9975, 0.9939, 0.6132], ["O", 0.2042, 0.5584, 0.9092], ["Be", 0.3899, 0.6169, 0.1876], ["O", 0.9344, 0.6891, 0.151], ["P", 0.0642, 0.6212, 0.5922], ["P", 0.4802, 0.2726, 0.9149], ["Be", 0.2589, 0.4995, 0.0257], ["Be", 0.1883, 0.2594, 0.6477], ["Be", 0.9854, 0.6263, 0.2691], ["Be", 0.7988, 0.1768, 0.3651], ["O", 0.7538, 0.7043, 0.5796], ["O", 0.8878, 0.6465, 0.3838], ["O", 0.6824, 0.2884, 0.1274], ["Be", 0.3568, 0.1611, 0.2549], ["P", 0.7294, 0.2233, 0.0146], ["Be", 0.0285, 0.1543, 0.2656], ["Be", 0.7508, 0.5223, 0.0877], ["Be", 0.5505, 0.8504, 0.3297], ["O", 0.6785, 0.8114, 0.3613], ["Be", 0.1377, 0.6826, 0.8646], ["Be", 0.7426, 0.3507, 0.2381], ["O", 0.377, 0.5811, 0.0406], ["O", 0.1014, 0.2075, 0.9915], ["O", 0.4772, 0.3438, 0.7952], ["Be", 0.339, 0.6373, 0.9135], ["O", 0.1102, 0.2777, 0.2534], ["O", 0.3969, 0.1626, 0.9106], ["O", 0.6366, 0.5265, 0.0061], ["O", 0.0177, 0.7289, 0.9258], ["O", 0.6225, 0.8984, 0.5825], ["Be", 0.9754, 0.2395, 0.5449], ["O", 0.7572, 0.0892, 0.0557], ["O", 0.4809, 0.5077, 0.2188], ["Be", 0.9422, 0.8201, 0.1974], ["O", 0.6779, 0.3187, 0.6014], ["Be", 0.7262, 0.8316, 0.4991], ["Be", 0.8417, 0.9623, 0.0299], ["O", 0.0806, 0.5266, 0.2781], ["Be", 0.0859, 0.044, 0.7074], ["Be", 0.1108, 0.9388, 0.308], ["O", 0.2485, 0.9066, 0.314], ["O", 0.8582, 0.5387, 0.9875], ["Be", 0.1778, 0.1157, 0.4547], ["O", 0.7824, 0.4517, 0.7935], ["O", 0.7247, 0.0883, 0.6749], ["O", 0.5578, 0.9361, 0.2046], ["O", 0.2898, 0.645, 0.2928], ["Be", 0.5057, 0.4885, 0.0705], ["Be", 0.1942, 0.261, 0.1138], ["O", 0.3355, 0.2529, 0.6053], ["Be", 0.4584, 0.5709, 0.6277], ["O", 0.421, 0.7726, 0.1797], ["O", 0.5012, 0.3691, 0.4268], ["O", 0.9036, 0.2973, 0.6465], ["O", 0.6213, 0.2185, 0.9197], ["Be", 0.3093, 0.7825, 0.284], ["O", 0.0246, 0.7552, 0.5544], ["O", 0.01, 0.4067, 0.8316], ["O", 0.2863, 0.415, 0.3796], ["Be", 0.8829, 0.4128, 0.906], ["Be", 0.7353, 0.5574, 0.8972], ["O", 0.7007, 0.2924, 0.3622], ["O", 0.4469, 0.8755, 0.419], ["Be", 0.3618, 0.7595, 0.7631], ["O", 0.9716, 0.0086, 0.9622], ["O", 0.1185, 0.619, 0.7219], ["Be", 0.9415, 0.0256, 0.4846], ["O", 0.7737, 0.4872, 0.2225], ["P", 0.4897, 0.8681, 0.0973], ["P", 0.6174, 0.001, 0.6853], ["Be", 0.1999, 0.2918, 0.3735], ["Be", 0.835, 0.5979, 0.5159], ["Be", 0.3714, 0.3734, 0.5098], ["Be", 0.5903, 0.0627, 0.2585], ["Be", 0.9438, 0.6508, 0.0191], ["O", 0.8032, 0.8518, 0.9561], ["O", 0.7189, 0.0565, 0.3126], ["O", 0.152, 0.577, 0.499], ["O", 0.37, 0.8314, 0.6478], ["Be", 0.7819, 0.2146, 0.6142], ["O", 0.8688, 0.1555, 0.4876], ["Be", 0.4227, 0.4442, 0.3271]]}, "structure_after_r2scan": {"lattice_angstrom": [[10.849, -0.012, 0.193], [-0.012, 10.829, 0.13], [0.193, 0.13, 11.056]], "sites_fractional": [["O", 0.5104, 0.6761, 0.5371], ["O", 0.7132, 0.5236, 0.4606], ["O", 0.8898, 0.8099, 0.738], ["Be", 0.3319, 0.9524, 0.4192], ["O", 0.3045, 0.1683, 0.1287], ["Be", 0.6689, 0.8322, 0.9024], ["Be", 0.9538, 0.7862, 0.4162], ["O", 0.2032, 0.004, 0.9716], ["O", 0.1186, 0.2443, 0.5134], ["Be", 0.2085, 0.905, 0.872], ["O", 0.1107, 0.1718, 0.7434], ["O", 0.4358, 0.6494, 0.8048], ["O", 0.2758, 0.0214, 0.5396], ["Be", 0.7694, 0.5772, 0.3368], ["O", 0.8455, 0.2823, 0.9616], ["O", 0.4551, 0.3583, 0.0156], ["Be", 0.1413, 0.4786, 0.8034], ["Be", 0.359, 0.3611, 0.7095], ["Be", 0.9089, 0.4137, 0.7141], ["Be", 0.9719, 0.8627, 0.6375], ["O", 0.0634, 0.0513, 0.3849], ["O", 0.0824, 0.0469, 0.1619], ["Be", 0.2632, 0.9224, 0.644], ["Be", 0.3807, 0.117, 0.5964], ["O", 0.8604, 0.9, 0.4471], ["O", 0.165, 0.9352, 0.7459], ["O", 0.4108, 0.9594, 0.0469], ["O", 0.8927, 0.1797, 0.2456], ["Be", 0.778, 0.7332, 0.7139], ["Be", 0.5718, 0.6263, 0.7836], ["Be", 0.1047, 0.2767, 0.8357], ["Be", 0.4796, 0.8162, 0.5495], ["Be", 0.1092, 0.4096, 0.2123], ["O", 0.1911, 0.4047, 0.0981], ["Be", 0.8178, 0.0718, 0.1986], ["Be", 0.9114, 0.8155, 0.8734], ["O", 0.3727, 0.4683, 0.6116], ["O", 0.9424, 0.5435, 0.6047], ["O", 0.4929, 0.0664, 0.6579], ["Be", 0.199, 0.5434, 0.3644], ["O", 0.8529, 0.9262, 0.1819], ["O", 0.5962, 0.536, 0.6784], ["Be", 0.3409, 0.0833, 0.0214], ["O", 0.503, 0.1637, 0.2763], ["O", 0.692, 0.6891, 0.8248], ["Be", 0.6387, 0.6164, 0.5547], ["Be", 0.6562, 0.3831, 0.4761], ["Be", 0.5596, 0.2625, 0.3513], ["O", 0.6078, 0.929, 0.8059], ["O", 0.5759, 0.8017, 0.0156], ["P", 0.0857, 0.0691, 0.0241], ["O", 0.264, 0.7735, 0.8743], ["O", 0.284, 0.1664, 0.3694], ["O", 0.2177, 0.3624, 0.765], ["Be", 0.7759, 0.9147, 0.3231], ["Be", 0.6647, 0.4105, 0.7065], ["O", 0.0346, 0.8205, 0.3012], ["O", 0.9958, 0.9982, 0.6106], ["O", 0.2019, 0.5578, 0.9064], ["Be", 0.3844, 0.6143, 0.1862], ["O", 0.9437, 0.6871, 0.1494], ["P", 0.0651, 0.622, 0.5922], ["P", 0.483, 0.2732, 0.9127], ["Be", 0.2535, 0.5011, 0.0238], ["Be", 0.1876, 0.2559, 0.6475], ["Be", 0.9871, 0.6227, 0.2689], ["Be", 0.8012, 0.1781, 0.3622], ["O", 0.7576, 0.7032, 0.5796], ["O", 0.8897, 0.6489, 0.3825], ["O", 0.6846, 0.2988, 0.1272], ["Be", 0.3602, 0.1606, 0.2525], ["P", 0.7306, 0.2271, 0.019], ["Be", 0.0312, 0.1502, 0.2673], ["Be", 0.744, 0.5286, 0.0864], ["Be", 0.5554, 0.8497, 0.3338], ["O", 0.6825, 0.8067, 0.3646], ["Be", 0.1368, 0.6834, 0.8604], ["Be", 0.7353, 0.3628, 0.2376], ["O", 0.369, 0.5854, 0.0421], ["O", 0.1051, 0.209, 0.9946], ["O", 0.4844, 0.3408, 0.79], ["Be", 0.3369, 0.6421, 0.9157], ["O", 0.1137, 0.2732, 0.2582], ["O", 0.4019, 0.1603, 0.9111], ["O", 0.6323, 0.5292, 0.0056], ["O", 0.0161, 0.7315, 0.922], ["O", 0.6251, 0.8971, 0.5851], ["Be", 0.9748, 0.239, 0.5442], ["O", 0.7528, 0.0913, 0.0627], ["O", 0.4745, 0.5023, 0.2137], ["Be", 0.9478, 0.8197, 0.1944], ["O", 0.6769, 0.3214, 0.6006], ["Be", 0.729, 0.831, 0.5001], ["Be", 0.8406, 0.9621, 0.0307], ["O", 0.0756, 0.5179, 0.287], ["Be", 0.0783, 0.0439, 0.7084], ["Be", 0.1156, 0.9404, 0.3045], ["O", 0.2532, 0.9045, 0.3183], ["O", 0.8556, 0.5411, 0.986], ["Be", 0.1776, 0.111, 0.4563], ["O", 0.7782, 0.4496, 0.7954], ["O", 0.7232, 0.0881, 0.6742], ["O", 0.5646, 0.9325, 0.2057], ["O", 0.2819, 0.6412, 0.2904], ["Be", 0.5009, 0.488, 0.0676], ["Be", 0.1955, 0.2609, 0.1156], ["O", 0.3352, 0.2502, 0.6053], ["Be", 0.461, 0.57, 0.6224], ["O", 0.4242, 0.7689, 0.1863], ["O", 0.5006, 0.3676, 0.4252], ["O", 0.9024, 0.2944, 0.6471], ["O", 0.6245, 0.2231, 0.9256], ["Be", 0.3041, 0.7785, 0.2811], ["O", 0.0278, 0.7571, 0.5506], ["O", 0.0086, 0.4069, 0.8278], ["O", 0.285, 0.4118, 0.3829], ["Be", 0.8823, 0.4141, 0.9057], ["Be", 0.7329, 0.557, 0.896], ["O", 0.702, 0.2946, 0.36], ["O", 0.4549, 0.8865, 0.4239], ["Be", 0.3647, 0.7636, 0.7664], ["O", 0.9729, 0.0129, 0.969], ["O", 0.1182, 0.6208, 0.7193], ["Be", 0.9413, 0.0273, 0.4827], ["O", 0.7638, 0.5013, 0.2222], ["P", 0.4932, 0.8672, 0.1032], ["P", 0.6149, 0.9999, 0.6845], ["Be", 0.2018, 0.2874, 0.3756], ["Be", 0.8375, 0.5957, 0.5137], ["Be", 0.3709, 0.3723, 0.5104], ["Be", 0.5932, 0.0614, 0.2569], ["Be", 0.9449, 0.6506, 0.0186], ["O", 0.8012, 0.8576, 0.9514], ["O", 0.7189, 0.0551, 0.3148], ["O", 0.1547, 0.5751, 0.5008], ["O", 0.3689, 0.8329, 0.6495], ["Be", 0.7794, 0.2159, 0.6131], ["O", 0.8689, 0.1597, 0.4838], ["Be", 0.4208, 0.4406, 0.3265]]}, "run_times": ["r²SCAN and HSE06 on the channel's crystal in our DFT code (8 atoms): 8 s on 16 vCPUs (Intel Xeon).", "melt, quench and vibrations of the glass with PET-MAD, 6 runs (139 atoms): 3,218 to 3,987 s each on 4 vCPUs (AMD EPYC).", "r²SCAN relaxation of the glass in our DFT code, 6 runs (139 atoms): 128 to 317 s each on 16 vCPUs (Intel Xeon).", "levels of the glass in our DFT code, once with HSE06 and twice with dielectric-dependent PBE0, 6 runs (139 atoms): 158 to 400 s each on 16 vCPUs (AMD EPYC, Intel Xeon).", "melt and quench of the insulator on the channel with PET-MAD, 10 runs (313 atoms): 1,181 to 5,265 s each on 16 vCPUs (AMD EPYC, Intel Xeon).", "r²SCAN relaxation of the stack in our DFT code, 10 runs (409 atoms): 209 to 501 s each on 16 vCPUs (Intel Xeon)."]}